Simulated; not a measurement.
{"formula": "Rb2AuSbS4", "space_group": "Pbcm", "property": "Mössbauer parameters", "of": {"nucleus": "197Au"}, "method": {"name": "r²SCAN+rVV10", "program": "dft", "known_error": "Those of linear gold(I) were 11 to 38% too small, and those of square-planar gold(III) up to 1.9 mm/s off, most of all where the measured one is near zero."}, "notes": ["Spin–orbit coupling is left out, which can move the gradients at and beside Au and Sb. In our tests it moved some heavy elements' by next to nothing, and Bi's in Bi₂Se₃ by over half.", "The line was fitted to shifts from −1.47 to +2.45 mm/s, so one outside that range may be further off.", "The remaining notes are on the crystal's structure and ground state.", "The gap in r²SCAN+rVV10 is typically 20 to 30% too narrow, by our tests."], "values": {"sites": {"Au": {"isomer_shift_mm_per_s": null, "quadrupole_splitting_mm_per_s": -5.91, "Vzz_1e21_V_per_m2": -55.7, "asymmetry": 0.04, "Vzz_axis": "along b (towards a neighbouring S)"}}}, "structure": {"cell": {"a": 6.699, "b": 20.055, "c": 7.159}, "sites": [["Rb", "4d", 0.0959, 0.17, 0.25], ["Rb", "4d", 0.3014, 0.488, 0.25], ["Au", "4c", 0.6019, 0.25, 0], ["Sb", "4d", 0.2058, 0.8902, 0.25], ["S", "4d", 0.0997, 0.3373, 0.25], ["S", "4d", 0.1962, 0.0058, 0.25], ["S", "8e", 0.3957, 0.636, 0.0214]], "relaxed_in": "r²SCAN+rVV10", "starting_structure": "a calculated one from the Materials Project"}, "ground_state": {"method": "r²SCAN+rVV10", "program": "dft", "energy_above_hull_meV_per_atom": 10, "magnetic_order": "none"}, "notes_on_the_results": {"notes": ["The parameters are for atoms at rest. Velocities are for the γ ray of 77.3 keV. The splitting has the sign of eQVzz, for the ground level's tabulated quadrupole moment Q of +547 mb (Stone, IAEA, INDC(NDS)-0833, 2021).", "At Au the isomer shift comes out as +2.78 mm/s.", "By Löwdin's projections in the DFT code, Au's d orbitals hold 9.68 electrons, and dxy + dx²−y² − (dxz + dyz)/2 − dz² is +0.26, with z along the axis of Vzz. These counts move charge from anions to cations, so they compare only between sites with like neighbours, and to about 0.03 electron. A positive imbalance makes Vzz more positive, but uneven p orbitals, which aren't counted, often outweigh it.", "The isomer shift is against a source in Pt, from the density at the nucleus by a straight line that is fitted to the measured shifts of 12 sites. It misses those by nearly a fifth of their range, so the shift isn't given as a value."]}, "run_times": {"this_property": ["r²SCAN+rVV10 single point with electric field gradients (32 atoms, 50 k-points): 1.9 min on 4 vCPUs (Intel Xeon).", "r²SCAN+rVV10 single point (32 atoms, 50 k-points): 42 s on 16 vCPUs (AMD EPYC).", "Together these used 19 vCPU-minutes."]}}